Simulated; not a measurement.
{"formula": "Al2SbAs", "space_group": "I-42d", "property": "Pockels effect", "method": {"name": "r²SCAN perturbation theory for χ⁽²⁾, the Raman tensors and the Born charges, and r²SCAN+rVV10 finite displacements for the vibrations at Γ, in a clamped cell at 0 K and at low optical frequency", "program": "The DFT code, with our own scripts for combining those by Veithen, Gonze and Ghosez's formula", "known_error": "In our tests on ten bulk crystals with gaps over 1.5 eV in r²SCAN, a main entry was typically 16% from the measured one and 0.6 to 1.3 times it, but three or four times off against films of AlN and GaN, and other entries were rougher."}, "notes": ["r is in Voigt's notation, with x, y and z along a, b and c. Symmetry gives the entries that aren't listed, and all change sign in the inverted crystal.", "Each largest value is over all polarisations of the light and directions of the field. The field's sense, which isn't given, is the one that makes r positive, and its parts' signs follow that.", "A field E changes the refractive index n by −n³rE/2.", "The values leave out spin–orbit coupling.", "The remaining notes are on the crystal's structure and ground state.", "The gap in r²SCAN+rVV10 is typically 20 to 30% too narrow, by our tests.", "With spin–orbit coupling a gap in r²SCAN+rVV10 is usually too narrow, so it needn't be nearer the real one than the gap without."], "structure": {"cell": {"a": 5.914, "c": 11.784}, "sites": [["Al", "8d", 0.2763, 0.25, 0.125], ["Sb", "4a", 0, 0, 0], ["As", "4b", 0, 0, 0.5]], "relaxed_in": "r²SCAN+rVV10", "starting_structure": "a calculated one from the Alexandria database"}, "values": {"largest_r_pm_per_V": 1.45, "largest_n3r_pm_per_V": 41.4, "largest_n3r_over_the_permittivity_along_the_field_pm_per_V": 3.75, "of_the_largest_r": {"light_polarised": "at θ = 54° from z and φ = 45° from x", "field": "at θ = 55° from z and φ = 45° from x", "electrons_part_pm_per_V": 2.11, "ions_part_pm_per_V": -0.67, "clamped_permittivity_along_the_field": 11.0, "vibrations_that_give_most": [{"frequency_cm-1": 342, "part_pm_per_V": -0.34, "kinetic_energy": "74% on Al and 22% on As"}, {"frequency_cm-1": 346, "part_pm_per_V": -0.15, "kinetic_energy": "74% on Al and 25% on As"}, {"frequency_cm-1": 320, "part_pm_per_V": -0.09, "kinetic_energy": "75% on Al and 19% on As"}]}, "r_pm_per_V": {"r41": 1.26, "r63": 1.24}, "electrons_parts_pm_per_V": {"r41": 1.83, "r63": 1.83}, "ions_parts_pm_per_V": {"r41": -0.57, "r63": -0.59}, "refractive_indices_for_light_polarised": {"across c": 3.06, "along c": 3.06}}, "ground_state": {"method": "r²SCAN+rVV10", "program": "dft", "energy_above_hull_meV_per_atom": 18, "magnetic_order": "none"}, "notes_on_the_results": {"notes": ["The electrons' response keeps r²SCAN's own gap, which is about 1.6 eV on its k-mesh, though a mesh can miss the band edges. The cell is clamped, as above its acoustic resonances, so the part that a piezoelectric strain adds is left out.", "The product n³r is largest for about the same light and field as r.", "The ratio of n³r to the clamped permittivity along the field is largest for about the same light and field as r."]}, "run_times": {"this_property": ["r²SCAN DFPT Raman tensors and χ⁽²⁾ with their ground state (8 atoms, 4×4×4 k-mesh, 9×9×9 k-mesh for the density and further k-points of its own for the field's response): 2.5 min on 16 vCPUs (AMD EPYC).", "r²SCAN+rVV10 finite-difference Γ-point phonons with their ground state (8 atoms, 75 k-points): 26 s on 16 vCPUs (AMD EPYC).", "r²SCAN DFPT permittivity and Born charges with their ground state (8 atoms, 75 k-points, 7×7×7 k-mesh for the density and further k-points of its own for the field's response): 73 s on 4 vCPUs (AMD EPYC).", "Together these used 52 vCPU-minutes."]}}